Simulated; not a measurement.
{"formula": "MoS2", "space_group": "P6_3/mmc", "property": "electric field gradients and quadrupole couplings", "method": {"name": "r²SCAN+rVV10", "program": "dft", "known_error": "In our tests on 74 crystals, 83 quadrupole couplings of various elements lay typically 10% from the measured ones, and within 25% four times in five, though small ones can be far off."}, "notes": ["The gradients are for atoms at rest. Vzz is the tensor's principal value of largest size. A coupling is the size of eQVzz/h, for the isotope's tabulated quadrupole moment Q (Stone, IAEA, INDC(NDS)-0833, 2021)."], "caution": "The crystal's structure or ground state is in some doubt; see the notes after the results.", "structure": {"cell": {"a": 3.173, "c": 12.435}, "sites": [["Mo", "2c", "1/3", "2/3", 0.25], ["S", "4f", "1/3", "2/3", 0.6249]], "relaxed_in": "r²SCAN+rVV10", "starting_structure": "a measured one from the Crystallography Open Database"}, "values": {"sites": {"Mo": {"Vzz_1e21_V_per_m2": -7.82, "asymmetry": 0.0, "isotope": "95Mo", "quadrupole_coupling_size_MHz": 4.16, "highest_NQR_line_MHz": 1.25}, "S": {"Vzz_1e21_V_per_m2": -5.5, "asymmetry": 0.0, "Vzz_axis": "along c", "isotope": "33S", "quadrupole_coupling_size_MHz": 9.22, "highest_NQR_line_MHz": 4.61}}}, "measured": ["The measured quadrupole coupling of its Mo atoms is 3.61 MHz, for ⁹⁵Mo, by magic-angle-spinning NMR, on a powder (Jakobsen et al., The Journal of Physical Chemistry C, 2021).", "The measured asymmetry of the field gradient of its Mo atoms is 0.01, by magic-angle-spinning NMR, on a powder (quoted by Jakobsen et al., The Journal of Physical Chemistry C, 2021)."], "ground_state": {"method": "r²SCAN+rVV10", "program": "dft", "energy_above_hull_meV_per_atom": 0, "magnetic_order": "none"}, "notes_on_the_results": {"notes": ["By Löwdin's projections, S's p orbital along the axis of Vzz holds 1.55 electrons, and the two across it 1.38 each on average. These counts move charge from anions to cations, so they compare only between sites with like neighbours, and to about 0.03 electron. So small an imbalance says little about the gradient.", "The remaining notes are on the crystal's structure and ground state.", "At its size, the gap in r²SCAN+rVV10 is typically 20 to 40% too narrow, by our tests, and can be under half the real one."]}, "run_times": {"this_property": ["r²SCAN+rVV10 single point with electric field gradients (6 atoms, 432 k-points): 4 s on 4 vCPUs (AMD EPYC).", "r²SCAN+rVV10 single point (6 atoms, 432 k-points): 4 s on 4 vCPUs (AMD EPYC).", "Together these used 32 vCPU-seconds."]}}